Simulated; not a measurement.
{"formula": "Ba2CuO2F2", "space_group": "I4/mmm", "property": "effective masses", "method": {"name": "r²SCAN without spin–orbit coupling or phonons, as the bare bands' conductivity masses, averaged over each edge's carriers at 300 K", "program": "The DFT code and BoltzTraP2 26.3.1", "known_error": "We have no test on magnets, whose masses depend strongly on the functional."}, "notes": ["A carrier's mass is the harmonic mean over directions.", "The distance to the next band is the least at one k-point, among the states within 0.1 eV of the edge.", "The moments are held in their order, which a real crystal may have lost at 300 K. Another order, even of nearly the same energy, can halve or double a heavy mass.", "Values are capped at 50 mₑ. A heavier mass is only rough, and the interpolation's noise can make it far too light.", "The remaining notes are on the crystal's structure and ground state.", "r²SCAN can choose the wrong magnetic order, or give one to a crystal that really has none."], "caution": "Some of these results are doubtful; see the notes after them.", "values": {"electron_mass_mₑ": 0.97, "electron_masses_by_direction_mₑ": {"in the ab plane": 0.65, "along c": "over 50"}, "electron_density_of_states_mass_mₑ": 2.4, "effective_density_of_conduction_states_at_300_K_per_cm3": 9.6e+19, "distance_to_the_next_conduction_band_of_its_spin_eV": 3.93, "hole_mass_mₑ": 0.53, "hole_masses_by_direction_mₑ": {"in the ab plane": 0.35, "along c": "over 50"}, "hole_density_of_states_mass_mₑ": 2.6, "effective_density_of_valence_states_at_300_K_per_cm3": 1.1e+20, "distance_to_the_next_valence_band_of_its_spin_eV": 1.09}, "structure": {"cell": {"a": 3.916, "c": 14.592}, "sites": [["Ba", "4e", 0, 0, 0.3716], ["Cu", "2a", 0, 0, 0], ["O", "4c", 0, 0.5, 0], ["F", "4e", 0, 0, 0.1842]], "relaxed_in": "r²SCAN", "starting_structure": "a calculated one from the Open Quantum Materials Database"}, "ground_state": {"method": "r²SCAN", "program": "dft", "energy_above_hull_meV_per_atom": 7, "magnetic_order": "antiferromagnetic"}, "notes_on_the_results": {"notes": ["Electrons: 0.65 mₑ in the ab plane and 3700 along c, with a harmonic mean of 0.97. Their density-of-states mass, with all bands and valleys, is 2.44 mₑ. At the edge's own wavevector, the next band of its spin lies 4.16 eV higher. Among the states within 0.1 eV of the edge, that vertical distance falls to about 3.93 eV.", "Holes: 0.35 mₑ in the ab plane and 39000 along c, with a harmonic mean of 0.53. Their density-of-states mass, with all bands and valleys, is 2.60 mₑ. At the edge's own wavevector, the next band of its spin lies 1.30 eV lower. Among the states within 0.1 eV of the edge, that vertical distance falls to about 1.09 eV.", "The gap of these bands, 0.46 eV, is well under HSE06's, 2.65, but HSE06 can overstate the gaps of such compounds, so either may be the nearer.", "The magnetic cell is twice as large as the crystal's primitive cell. That folds the bands, so the next band can be the same one, brought from another wavevector.", "The remaining notes are on the crystal's structure and ground state.", "Without a U, the gap in r²SCAN of a compound with moments on an open d shell can be several times too narrow."]}, "run_times": {"this_property": ["r²SCAN single point with band energies, 7 runs (14 atoms, 200 k-points, spin-polarised): from 15 s (bands at 51 k-points) to 29 s (bands at 210 k-points) on 16 vCPUs (AMD EPYC), summing to 2.8 min.", "BoltzTraP2, band interpolation and Boltzmann transport (14 atoms, 4 bands, 729 irreducible k-points): 31 s on 4 vCPUs (AMD EPYC).", "Together these used 47 vCPU-minutes."]}}